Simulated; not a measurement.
{"property": "core-level binding energies and their shifts (XPS)", "surface": "Si(100)-(2×1), with one OH and one H on each dimer, and every OH on the same side of the row", "species": "NMe3 (trimethylamine), adsorbed whole. No atom of it is within bonding distance of the surface. It accepts 1 hydrogen bond.", "structure_from": "r²SCAN+rVV10 in our DFT code relaxed it, after a search with a learned potential. It's the lowest structure found in which the adsorbate stays whole, and its reactions, which may lead lower, weren't searched for. In that functional it lies at -0.75 eV from the clean slab and the free adsorbate.", "series": ["Core levels after adsorption of ammonia and the methylamines on Si(100)-(2×1), with one OH and one H on each dimer, and every OH on the same side of the row, changing the number of methyl groups", "Core levels after adsorption of NMe3 on Si(100), changing how the surface is ended"], "slab": "The slab was cut from the bulk crystal, with 7 atomic layers and an H-capped back. The lowest 2 layers and their H are held. The best arrangements from annealing with the learned potential PET-MAD-S were at most 0.01 eV lower in DFT. Here its cell has 56 Si, 33 H, 4 O, 3 C and N in all, on 1.18 nm², which makes 0.85 of the added species per nm². The clean face is metastable, as a rearranged form of a slab of 84 atoms lies about 0.8 eV lower in r²SCAN+rVV10.", "definition": "A binding energy is the energy that takes one electron out of that atom's core shell, with the other electrons relaxed and the nuclei held, as in the main line of an X-ray photoelectron spectrum (XPS). It counts from the clean face's vacuum level, with the substrate's own lines held where they are on the clean face, as spectra are aligned in practice. A measured spectrum counts from the sample's Fermi level, and so lies several eV lower, so it's the distances between the lines here, the substrate's included, that compare with one. A shift is this line less the other, so that a positive one is a higher binding energy. Its initial-state part is the change in the depth of the shell's Kohn–Sham level without a hole, and its final-state part is the rest, which is negative where the hole is better screened. Satellites, multiplets and vibrations are left out.", "method": "Plane-wave PAW DFT in VASP 6.6.1, in r²SCAN, HSE06 and PBEsol, all on that one structure, with a cutoff of 450 eV, real-space projectors, Gaussian smearing of 0.05 eV, a shifted 2×2 mesh, and the Coulomb kernel cut off across the vacuum. The PAW files are Si_GW, H, O, C and N_GW. Each energy is the difference of two self-consistent total energies, with and without the hole (ΔSCF). The hole is spherical and has no spin, and the rest of the core is frozen. The runs have no spin. The electron leaves the slab. Our own classical correction turns the thin slab, with a hole in every cell, into a thick solid with one hole. It treats the hole as a charge in a layered dielectric (after Komsa and Pasquarello, Phys. Rev. Lett. 110, 095505, 2013), whose permittivity is the slab's own answer to a field in r²SCAN. With a hole the bands' fillings are held, with few or no empty bands, so VASP's warnings of too few bands and of their order are expected. The energy is minimised until a step gains under 3 meV, or for at most 16 steps (twice, if those still gain over 30), in PBEsol from the ground state's orbitals, and then in each other functional from the last one's. That aims at the state which grows out of the ground state, though where the hole pulls an empty level down, electrons can drift into it. HSE06 took one point of that mesh, plus r²SCAN's change from there to the whole mesh. Charges are Bader's, from critic2, and count the hole's own. They're only a rough guide to a shift, since a hole makes its atom's basin swell, and the border between two atoms of one element moves easily. So a species' gain of Bader electrons overstates what the hole draws from the slab, most of all where its atom is bonded to the surface. A bond here is a distance within about 0.4 Å of the sum of two covalent radii.", "scale": "The calculation gives only differences, so each functional is made to match one measured line of each element, which no shift depends on: N 1s at 405.52 eV in NH3 gas (as given by Jana and Herbert, 2023); C 1s at 290.84 eV in CH4 gas (as given by Wang and Chong, 2025); Si 2p3/2 at 107.1 eV in SiH4 gas (our estimate from the 107.3 eV that Ozaki et al., 2016 give for Si 2p, which we take for the doublet's centre).", "known_errors": "Our lab check was on bare and ended faces of Si, Ge, diamond and SiC, small organic molecules on Si and Ge, and bare III–V faces. r²SCAN missed 31 measured shifts between two lines of one element in one sample by 0.12 eV on average, or 25% of their mean size (HSE06 by 0.12 eV and PBEsol by 0.14 eV), and by 0.6 at most, and had the right sign in 24 of the 25 of 0.2 eV or more. It missed 6 distances between lines of unlike elements by 0.17 eV on average, or 0.06% (HSE06 by 0.16 eV and PBEsol by 0.24 eV), and by 0.3 at most. In a change of those from one species or surface to another it missed by 0.23 eV, or 25% of the changes' mean size. That met our own marks. On the molecules by which we chose the PAW files, r²SCAN's shifts differed on average from those of all-electron PySCF, whose whole core relaxes, by 0.04 eV for N (1%; 8 molecules; 0.02 eV in the final-state part alone), 0.05 eV for C (1%; 10 molecules; 0.03 eV in the final-state part alone) and 0.18 eV for Si (7%; 6 molecules; 0.11 eV in the final-state part alone). In tests on a few insulators and semiconductors, a line moved by 0.03 eV on average and 0.16 at most with the holes twice as far apart, at the same coverage (21 holes, in PBEsol); by 0.03 eV on average and 0.10 at most with a thicker slab (9 holes, in PBEsol); by 0.01 eV on average and 0.08 at most with a finer k-mesh (15 holes, in PBEsol); by 0.03 eV on average and 0.13 at most with a cutoff of 600 eV and exact projectors (9 holes, in r²SCAN). No shift of a surface species from a free molecule was checked against measurements, and such a one also has the error of the face's vacuum level. The lines are for this coverage, and include the field of the species in the other cells. In three PBEsol tests outside metals, a quarter of the coverage moved a line by 0.14 to 0.37 eV, or 14 to 27% of the species' change to the vacuum level. A line also depends on its structure: bonds 0.02 Å shorter moved one molecule's Hf 4f by 0.22 eV.", "substrate": {"about": "Its own lines are of a hole on one atom near the clean slab's middle, which is only 6 Å under its outermost atoms, moved by their initial-state shifts to the mean of that element's atoms there.", "binding_energy_eV": {"Si 2p3/2": {"r²SCAN": 103.57, "HSE06": 103.68, "PBEsol": 103.71}}, "standard_deviation_of_those_atoms'_levels_in_r²SCAN_eV": {"Si": 0.15}, "electronic_permittivity_in_the_slab's_middle_in_r²SCAN": 11.4, "change_of_the_vacuum_level_from_the_clean_face's_in_r²SCAN_eV": -0.46}, "lines": [{"line": "N 1s", "atom": "N1", "which_is": "N in NMe3 (which has no bond to the surface), bonded to 3 C", "atoms_like_it_with_itself": 1, "bond_lengths_ang": {"C": [1.46, 1.46, 1.46]}, "hydrogen_bonds": ["accepted from O, 1.56 Å from the H"], "height_over_the_clean_face's_outermost_heavy_atom_ang": 1.8, "binding_energy_eV": {"r²SCAN": 404.53, "HSE06": 404.57, "PBEsol": 404.67}, "shifts": [{"from": "free NMe3's N bonded to 3 C", "eV": {"r²SCAN": -0.22, "HSE06": -0.22, "PBEsol": -0.24}, "initial-state_part_in_r²SCAN_eV": 1.22, "final-state_part_in_r²SCAN_eV": -1.44}], "in_r²SCAN": {"bader_charge_without_and_with_the_hole_e": [-1.14, -1.14], "species'_gain_of_bader_electrons_with_the_hole": 0.13, "correction_for_the_hole's_images_already_included_eV": 3.23}}, {"line": "C 1s", "atom": "C2", "which_is": "C in NMe3 (which has no bond to the surface), bonded to 3 H and N", "atoms_like_it_with_itself": 3, "bond_lengths_ang": {"H": [1.09, 1.09, 1.1], "N": [1.46]}, "height_over_the_clean_face's_outermost_heavy_atom_ang": 2.6, "binding_energy_eV": {"r²SCAN": 290.68, "HSE06": 290.69, "PBEsol": 290.64}, "shifts": [{"from": "free NMe3's C bonded to 3 H and N", "eV": {"r²SCAN": -0.59, "HSE06": -0.59, "PBEsol": -0.64}, "initial-state_part_in_r²SCAN_eV": 0.58, "final-state_part_in_r²SCAN_eV": -1.17}], "in_r²SCAN": {"bader_charge_without_and_with_the_hole_e": [0.3, -0.81], "species'_gain_of_bader_electrons_with_the_hole": 0.08, "range_of_the_like_atoms'_initial-state_shifts_from_this_one_eV": [-0.19, 0.13], "correction_for_the_hole's_images_already_included_eV": 3.34}}], "agreement_of_the_functionals": {"shifts_whose_sign_they_agree_on": 2, "shifts_whose_sign_they_disagree_on": 0, "their_mean_span": "0.04 eV, or 10% of the shifts' mean size"}, "structure": {"about": "In Å, with z along the outward normal. The atoms with lines are numbered, and the rest of the species and the slab's nearest atoms follow.", "cell_ang": [[10.872, 0.0, 0.0], [0.0, 10.872, 0.0], [0.0, 0.0, 24.0]], "atoms": ["N1 0.00 0.00 0.00", "C2 1.20 -0.23 0.80", "C -1.21 -0.31 0.76", "C -0.04 1.37 -0.51", "H 1.24 -1.27 1.10", "H 2.08 0.01 0.20", "H 1.21 0.41 1.70", "H -2.08 -0.17 0.12", "H -1.31 0.34 1.64", "H -1.17 -1.35 1.09", "H 0.87 1.57 -1.08", "H -0.12 2.10 0.31", "H -0.91 1.49 -1.16", "H -0.05 -1.07 -1.13", "H -2.93 1.34 -1.91", "O 3.02 1.30 -1.75", "O -0.22 -1.87 -1.77", "H 3.60 2.04 -1.50", "H -0.11 4.11 -1.90", "Si -3.23 1.72 -3.33", "Si 3.29 0.74 -3.30", "H -1.93 -3.40 -1.50", "Si -1.41 2.65 -4.50"]}, "run_times": ["the ground state of a slab in VASP, in PBEsol and then r²SCAN, with its answer to a field (97 atoms): 480 s on 16 vCPUs (Intel Xeon).", "the ground state of a slab in VASP, in PBEsol and then r²SCAN and then HSE06 (97 atoms): 424 s on 16 vCPUs (AMD EPYC).", "a core hole of a slab in VASP, in PBEsol and then r²SCAN, 2 runs (97 atoms): 323 to 343 s each on 16 vCPUs (AMD EPYC).", "a core hole of a slab in VASP, in PBEsol and then r²SCAN and then HSE06, 2 runs (97 atoms): 358 to 413 s each on 16 vCPUs (AMD EPYC, Intel Xeon)."]}